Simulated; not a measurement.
{"formula": "AgSb5", "space_group": "Cmmm", "property": "plasma frequency and Fermi velocity", "method": {"name": "r²SCAN+rVV10", "program": "The DFT code and BoltzTraP2 26.3.1", "known_error": "In our tests on 28 metals, its plasma frequencies missed the measured ones by 13% in the median and were mostly too high, most of all in the magnets Fe and FeSn, at 1.7 and 2.6 times the measured."}, "notes": ["BoltzTraP2 interpolated the bands from 10958 irreducible k-points. The sums over the Fermi surface are at 300 K, without spin–orbit coupling. The plasma frequency is Drude's, unscreened. All electrons are taken to have one mean free path λ, which isn't calculated. Correlations that make electrons heavier are left out."], "caution": "Some of these results are doubtful; see the notes after them.", "values": {"plasma_frequency_eV": 7.63, "rms_fermi_velocity_1e5_m_per_s": 12.7, "resistivity_times_mean_free_path_1e-16_ohm_m2": 11.6, "lowest_plasma_frequency_eV": 7.4, "highest_plasma_frequency_eV": 7.88, "resistivity_times_mean_free_path_along_best_axis_1e-16_ohm_m2": 10.9, "resistivity_times_mean_free_path_along_worst_axis_1e-16_ohm_m2": 12.3}, "structure": {"cell": {"a": 4.289, "b": 12.796, "c": 5.976}, "sites": [["Ag", "2a", 0, 0, 0], ["Sb", "2d", 0, 0, 0.5], ["Sb", "4i", 0, 0.3322, 0], ["Sb", "4j", 0, 0.3329, 0.5]], "relaxed_in": "r²SCAN+rVV10", "starting_structure": "a calculated one from the Alexandria database"}, "ground_state": {"method": "r²SCAN+rVV10", "program": "dft", "energy_above_hull_meV_per_atom": 103, "magnetic_order": "none"}, "notes_on_the_results": {"notes": ["The plasma frequency is 7.88 eV along c, 7.59 along a and 7.40 along b, with a root mean square of 7.63. On their own k-mesh, these sums have 0.38 states per eV and atom at the Fermi level.", "The resistivity times λ is 10.9 × 10⁻¹⁶ Ω m² along c, 11.6 along a and 12.3 along b, with a harmonic mean of 11.6.", "These figures aren't quite converged: between the two densest k-meshes that were used, the lowest, the middle and the highest plasma frequency differ by 0.01, 0.04 and 0.42 eV, and their root mean square by 2%."]}, "run_times": {"this_property": ["r²SCAN+rVV10 single point with band energies (6 atoms, 270 k-points, bands at 88 k-points): 16 s on 4 vCPUs (Intel Xeon).", "r²SCAN+rVV10 single point with band energies, 15 runs (6 atoms, 270 k-points): from 6 s (bands at 220 k-points) to 51 s (bands at 2,191 k-points) on 16 vCPUs, summing to 5.1 min.", "BoltzTraP2, band interpolation and Boltzmann transport, 4 runs (6 atoms, 5 bands): from 8 s (516 irreducible k-points) to 20 s (220 irreducible k-points) on 4 vCPUs (AMD EPYC), summing to 63 s.", "BoltzTraP2, band interpolation and Boltzmann transport, 2 runs (6 atoms, 5 bands): 56 s (4,048 irreducible k-points) and 7.8 min (10,958 irreducible k-points) on 32 vCPUs (Intel Xeon).", "Together these used 6.1 vCPU-hours."]}}